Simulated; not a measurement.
{"conductor": "NiAl (CsCl type)", "boundary": "Σ5 (310)[001] symmetric tilt boundary", "disorientation_deg": 36.9, "guest": "H as an interstitial", "series": ["The resistance that guests add to the Σ5 (310)[001] symmetric tilt boundary of NiAl (CsCl type)", "The resistance that H adds to conductors' grain boundaries"], "method": "Landauer transmission at zero bias between two semi-infinite perfect crystals, from plane-wave PAW DFT in our DFT code, in r²SCAN, PBEsol and LAK (the meta-GGA of Lebeda, Aschebrock and Kümmel), all on one structure. The junction's potential comes from a slab of 111 atoms, with about 15 Å or more of each crystal, k-points that span 38 Å or more, a Gaussian smearing of 0.1 eV and no search for lower electronic states. The program then solved that slab again with Fermi–Dirac occupations at 300 K, on k-points that it chose for an error of 1% in the resistance (280 inequivalent ones in r²SCAN, where the table of runs counts the first run's). Each crystal's potential comes from a bulk run of its own. The plane waves fade out smoothly around 510 eV in r²SCAN, 480 eV in PBEsol and 570 eV in LAK. The conductance per area, G, is averaged over the electrons' energies at 300 K, with the atoms at rest, and is summed over 937 inequivalent k-points in r²SCAN, which the program refined. With G₁ and G₂ the perfect crystals' ballistic conductances, the specific resistance is 1/G − (1/G₁ + 1/G₂)/2, a formula that takes the arriving electrons' directions to be randomised. 1 fΩ m² is 10⁻¹⁵ Ω m². Those sizes and methods are of the cell with 3.86 guests per nm². The clean boundary has the same cutoffs, in its own repeat.", "structure_found_by": "The clean boundary is flat, ordered and at 0 K. 664 trials on interatomic potentials, ranked by the learned potential PET-MAD, proposed its forms, at the crystal's own composition. r²SCAN relaxed the best in a periodic bicrystal, whose boundaries are about 13 Å apart, and this is the lowest that ended soundly, or the simplest that ties with it. It was then set between two perfect crystals at r²SCAN's lattice, which were held at the offset of that bicrystal's grains, and r²SCAN relaxed the 19 Å between them again, in a slab with about 7 Å or more of each. At 1.29 guests per nm², a learned potential proposed the guest's sites, r²SCAN relaxed 6 of them, and the lowest sound one was taken. Each denser cell starts from that site in a smaller repeat, with no new search, so it needn't be the lowest form at its coverage, and whether it would form wasn't calculated. Every cell was relaxed as a bicrystal with guests at one of its two boundaries, whose grains could part and slide, and then between perfect crystals as the clean one was. The guests are an ordered array, and not a random one. The dilute guest had no moment over 0.1 μB, so no cell has spin.", "tests": "On 15 ordered grain boundaries in 11 conductors, 25 Å of each crystal in the slab changed the resistance by at most 0.5%. Relaxing a region about 10 Å thicker around each of those boundaries changed its resistance by at most 2%. As a second code, SIESTA with TBtrans repeated 200 of our smaller ordered boundaries in PBEsol, on the same structures and by the same formula. Of those, 95 had a guest, and 183 were drawn at random. It gave no result on 2 more. Our DFT code's whole resistance differed from SIESTA's by a median 1.3%, and by at most 20%. In seven null tests, in which the guest was the host's own atom in a shaken supercell, the resistance came within 1.5% of the clean boundary's, and our margin for a real change is twice that. Without the refined run, what the guests add in the main method moved by a median 0.2% of the clean boundary's resistance, and by at most 3%, in 51 cells of 19 cases. A null test at copper's coherent twin was then 3.6% off, so without that run the margin is 7% at a boundary that reflects under a tenth.", "lab_check": "We found no usable measurement of what a known amount of an impurity adds to a boundary's resistance. On elemental metals' clean boundaries this method missed its lab check, as in earlier studies, since real polycrystals resisted up to several times as much.", "the_dilute_site": {"about": "In r²SCAN, PBEsol and RPBE, on r²SCAN's structures, scaled to each method's lattice, at a fixed length and at 0 K. A negative energy favours the boundary over the guest's lowest such site in the bulk. In 20 tests, twice the area moved such an energy by about 0.04 eV on average (3 to 6% of the mean size), and by 0.2 eV at most. The lab check above isn't of these energies.", "sort": "an added atom", "distance_from_the_boundary's_plane_A": 0.01, "segregation_energy_eV": {"r²SCAN": -0.8, "PBEsol": -0.75, "RPBE": -0.69}}, "by_coverage": [{"guests_per_nm2": 1.29, "guests'_spacing_along_their_rows_and_between_those_A": [8.6, 9.0], "results": {"r²SCAN": {"specific_resistance_fOhm_m2": 0.595, "conductance_per_fOhm_m2": 0.6274, "perfect_crystal's_ballistic_conductance_per_fOhm_m2": 1.0, "percent_of_channels_reflected": 37.3, "program's_estimate_of_the_k_sum's_error_in_the_conductance_percent": 0.8}, "PBEsol": {"specific_resistance_fOhm_m2": 0.573, "conductance_per_fOhm_m2": 0.6382, "perfect_crystal's_ballistic_conductance_per_fOhm_m2": 1.01, "percent_of_channels_reflected": 36.6, "program's_estimate_of_the_k_sum's_error_in_the_conductance_percent": 0.8}, "LAK": {"specific_resistance_fOhm_m2": 0.619, "conductance_per_fOhm_m2": 0.6167, "perfect_crystal's_ballistic_conductance_per_fOhm_m2": 0.998, "percent_of_channels_reflected": 38.2, "program's_estimate_of_the_k_sum's_error_in_the_conductance_percent": 0.8}}, "clean_boundary's_specific_resistance_fOhm_m2": {"r²SCAN": 0.574, "PBEsol": 0.556, "LAK": 0.594}, "added_resistance_fOhm_m2": {"r²SCAN": 0.02, "PBEsol": 0.017, "LAK": 0.025}, "added_as_percent_of_the_clean": {"r²SCAN": 4, "PBEsol": 3, "LAK": 4}, "agreement": "All 3 methods with a value have it raise the resistance, by 3% to 4%.", "in_r²SCAN": {"guest's_neighbours_within_1.25_times_its_shortest_bonds_A": {"Ni": [1.65, 1.65, 1.7]}, "widening_over_the_clean_boundary_A": 0.03, "grains'_slide_from_the_start_A": 0.0, "largest_change_in_a_distance_under_3.5_A_from_the_start_A": 0.01, "guest's_Bader_charge_e": "left out, as the program doubted its basins"}}, {"guests_per_nm2": 3.86, "guests'_spacing_along_their_rows_and_between_those_A": [2.9, 9.0], "results": {"r²SCAN": {"specific_resistance_fOhm_m2": 0.685, "conductance_per_fOhm_m2": 0.5937, "perfect_crystal's_ballistic_conductance_per_fOhm_m2": 1.0, "percent_of_channels_reflected": 40.7, "program's_estimate_of_the_k_sum's_error_in_the_conductance_percent": 0.7}, "PBEsol": {"specific_resistance_fOhm_m2": 0.653, "conductance_per_fOhm_m2": 0.6071, "perfect_crystal's_ballistic_conductance_per_fOhm_m2": 1.01, "percent_of_channels_reflected": 39.7, "program's_estimate_of_the_k_sum's_error_in_the_conductance_percent": 0.7}, "LAK": {"specific_resistance_fOhm_m2": 0.718, "conductance_per_fOhm_m2": 0.5812, "perfect_crystal's_ballistic_conductance_per_fOhm_m2": 0.998, "percent_of_channels_reflected": 41.8, "program's_estimate_of_the_k_sum's_error_in_the_conductance_percent": 0.7}}, "clean_boundary's_specific_resistance_fOhm_m2": {"r²SCAN": 0.574, "PBEsol": 0.556, "LAK": 0.594}, "added_resistance_fOhm_m2": {"r²SCAN": 0.111, "PBEsol": 0.098, "LAK": 0.124}, "added_as_percent_of_the_clean": {"r²SCAN": 19, "PBEsol": 18, "LAK": 21}, "agreement": "All 3 methods with a value have it raise the resistance, by 18% to 21%.", "in_r²SCAN": {"guest's_neighbours_within_1.25_times_its_shortest_bonds_A": {"Ni": [1.66, 1.66, 1.71]}, "widening_over_the_clean_boundary_A": 0.07, "grains'_slide_from_the_start_A": 0.0, "largest_change_in_a_distance_under_3.5_A_from_the_start_A": 0.07, "guest's_Bader_charge_e": "left out, as the program doubted its basins"}}], "the_boundary": {"about": "In r²SCAN, for the clean boundary in the periodic bicrystal. A bond joins unlike atoms within 3.1 Å. An atom is disturbed if its neighbours lie, as a root mean square, over a tenth of the shortest bond from their places in either grain.", "lattice_constants_A": [2.864, 2.864, 2.864], "energy_J_m2": 1.22, "excess_volume_A3_per_A2": 0.39, "repeat's_area_A2": 25.9, "the_boundary's_plane_is": "a mirror", "disturbed_atoms_per_nm2": 38.6, "net_bonds_missing_per_nm2": 15.4, "shortest_distances_A": {"bicrystal": {"Al–Al": 2.55, "Al–Ni": 2.41, "Ni–Ni": 2.36}, "bulk": {"Al–Al": 2.86, "Al–Ni": 2.48, "Ni–Ni": 2.86}}}, "structure_at_3.86_guests_per_nm2": {"guest's_place_among_the_atoms_between_counted_from_0": 20, "repeat_in_the_plane_A": [[2.8638, 0.0, 0.0], [0.0, 9.056, 0.0]], "lower_crystal": {"fills_the_heights_below_A": 3.363, "vectors_A": [[2.8638, 0.0, 0.0], [0.0, 9.056, 0.0], [0.0, -2.7168, 0.9056]], "atoms_A": [["Ni", 0.002, 5.431, 4.722], ["Al", 1.434, 4.525, 6.533]]}, "atoms_between_A": [["Al", 1.434, 3.615, 3.823], ["Ni", 0.002, 8.146, 3.798], ["Al", 1.434, 0.903, 4.723], ["Ni", 0.002, 5.433, 4.719], ["Al", 1.434, 7.25, 5.62], ["Ni", 0.002, 2.707, 5.645], ["Ni", 0.002, 0.006, 6.534], ["Al", 1.434, 4.526, 6.528], ["Ni", 0.002, 6.34, 7.426], ["Al", 1.434, 1.801, 7.459], ["Al", 1.434, 8.163, 8.33], ["Ni", 0.002, 3.621, 8.344], ["Al", 1.434, 5.419, 9.243], ["Ni", 0.002, 0.897, 9.312], ["Ni", 0.002, 7.259, 10.096], ["Al", 1.434, 2.725, 10.148], ["Ni", 0.002, 4.477, 11.104], ["Al", 1.434, 9.03, 11.139], ["Al", 1.434, 6.359, 11.828], ["Ni", 0.002, 1.856, 11.879], ["H", 0.002, 0.738, 13.109], ["Al", 1.434, 3.648, 13.109], ["Ni", 0.002, 8.084, 13.11], ["Ni", 0.002, 1.854, 14.339], ["Al", 1.434, 6.357, 14.391], ["Al", 1.434, 9.028, 15.08], ["Ni", 0.002, 4.475, 15.115], ["Al", 1.434, 2.723, 16.071], ["Ni", 0.002, 7.257, 16.123], ["Ni", 0.002, 0.895, 16.907], ["Al", 1.434, 5.417, 16.976], ["Ni", 0.002, 3.619, 17.875], ["Al", 1.434, 8.16, 17.889], ["Al", 1.434, 1.798, 18.76], ["Ni", 0.002, 6.338, 18.794], ["Al", 1.434, 4.523, 19.692], ["Ni", 0.002, 0.003, 19.685], ["Al", 1.434, 7.247, 20.6], ["Ni", 0.002, 2.704, 20.575], ["Al", 1.434, 0.9, 21.497], ["Ni", 0.002, 5.43, 21.5], ["Al", 1.434, 3.612, 22.397], ["Ni", 0.002, 8.143, 22.422]], "upper_crystal": {"fills_the_heights_above_A": 22.856, "vectors_A": [[-2.8638, 0.0, 0.0], [0.0, -9.056, 0.0], [0.0, 2.7168, 0.9056]], "atoms_A": [["Ni", 2.866, 3.616, 17.876], ["Al", 1.434, 4.521, 19.687]]}}, "run_times": ["r²SCAN relaxation between two leads, in our DFT code, 3 runs (74 to 223 atoms): 12 to 29 s each on one H200.", "r²SCAN relaxation of a bicrystal and its third vector, in our DFT code, 2 runs (168 to 169 atoms): 10 to 12 s each on one H200.", "r²SCAN transmission in our DFT code, 3 runs (110 to 331 atoms): 107 to 2,234 s each on one H200.", "PBEsol transmission in our DFT code, 3 runs (110 to 331 atoms): 86 to 1,735 s each on one H200.", "LAK transmission in our DFT code, 3 runs (110 to 331 atoms): 125 to 2,689 s each on one H200.", "r²SCAN relaxation of a bicrystal and its third vector, in our DFT code, 2 runs (56 to 57 atoms): 34 to 60 s each on 16 vCPUs (AMD EPYC)."]}